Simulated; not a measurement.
{"formula": "CsSr2Br5", "space_group": "Immm", "property": "electric field gradients and quadrupole couplings", "method": {"name": "r²SCAN+rVV10", "program": "dft", "known_error": "In our tests on 74 crystals, 83 quadrupole couplings of various elements lay typically 10% from the measured ones, and within 25% four times in five, though small ones can be far off."}, "notes": ["The gradients are for atoms at rest. Vzz is the tensor's principal value of largest size. A coupling is the size of eQVzz/h, for the isotope's tabulated quadrupole moment Q (Stone, IAEA, INDC(NDS)-0833, 2021). A site's number counts its element's sites in the structure's order.", "The remaining notes are on the crystal's structure and ground state.", "The gap of a halide in r²SCAN+rVV10 is typically 25 to 35% too narrow, by our tests."], "caution": "Some of these results are doubtful; see the notes after them.", "values": {"sites": {"Cs": {"Vzz_1e21_V_per_m2": -4.79, "asymmetry": 0.54, "isotope": "133Cs", "quadrupole_coupling_size_MHz": 0.397, "highest_NQR_line_MHz": 0.083}, "Sr": {"Vzz_1e21_V_per_m2": -2.13, "asymmetry": 0.44, "isotope": "87Sr", "quadrupole_coupling_size_MHz": 15.7, "highest_NQR_line_MHz": 2.58}, "Br1": {"Vzz_1e21_V_per_m2": -9.69, "asymmetry": 0.88, "Vzz_axis": "along a", "isotope": "79Br", "quadrupole_coupling_size_MHz": 72.3, "highest_NQR_line_MHz": 40.6}, "Br2": {"Vzz_1e21_V_per_m2": -3.7, "asymmetry": 0.64, "Vzz_axis": "at 85° to its shortest bond (to Sr)", "isotope": "79Br", "quadrupole_coupling_size_MHz": 27.6, "highest_NQR_line_MHz": 14.7}}}, "structure": {"cell": {"a": 4.606, "b": 7.687, "c": 16.035}, "sites": [["Cs", "2a", 0, 0, 0], ["Sr", "4j", 0.5, 0, 0.3141], ["Br", "2d", 0.5, 0, 0.5], ["Br", "8l", 0, 0.2628, 0.3454]], "relaxed_in": "r²SCAN+rVV10", "starting_structure": "a calculated one from the Alexandria database"}, "ground_state": {"method": "r²SCAN+rVV10", "program": "dft", "energy_above_hull_meV_per_atom": 28, "magnetic_order": "none"}, "notes_on_the_results": {"notes": ["By Löwdin's projections, Br1's p orbital along the axis of Vzz holds 1.88 electrons, and the two across it 1.79 each on average; Br2's p orbital along the axis of Vzz holds 1.83 electrons, and the two across it 1.80 each on average. These counts move charge from anions to cations, so they compare only between sites with like neighbours, and to about 0.03 electron. In our tests an imbalance of under 0.2 electron followed the gradient poorly.", "Where the asymmetry is near 1, Vzz's sign and axis say little.", "The remaining notes are on the crystal's structure and ground state.", "The crystal lies 28 meV per atom above another structure of this formula, one built by analogy with a form of Sr₂InBr₅, in space group P2_1/c."]}, "run_times": {"this_property": ["r²SCAN+rVV10 single point with electric field gradients (8 atoms, 135 k-points): 18 s on 4 vCPUs (Intel Xeon).", "r²SCAN+rVV10 single point (8 atoms, 135 k-points): 19 s on 4 vCPUs (Intel Xeon).", "Together these used 2.5 vCPU-minutes."]}}